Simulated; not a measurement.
{"formula": "AlPS4", "space_group": "P-42c", "property": "point defect", "of": {"defect": "Al vacancy"}, "method": {"name": "r²SCAN+rVV10 supercell at one k-point, searched from several starting structures in PBEsol, corrected for its size, and set against HSE06's band edges", "program": "VASP 6.6.1, with our DFT code for the band edges and the permittivity, and pydefect 0.10.1 for the correction", "known_error": "This sort of defect wasn't checked systematically, but donors' levels deeper than 0.1 eV were 0.4 eV from measured ones on average, and anion vacancies' 0.6 eV; formation energies were 0.5 eV off for Schottky and Frenkel pairs, nearly all in halides, and a like calculation of neutral oxygen vacancies was 0.8 eV off."}, "notes": ["Charges from +1 to −3 were calculated, in a supercell of 48 atoms whose images lie 11.4 Å apart. There, at one mean-value k-point, away from Γ, VASP relaxed 32 defect structures with PBEsol, and then, with r²SCAN+rVV10, the best at each charge that the defect held. A relaxation stops, often at its first step in the second functional, once it is predicted to gain under 4 meV more in the first or 8 meV in the second, and that gain is counted. One that runs out of steps may have up to 50 meV left. The size correction (after Kumagai and Oba) uses a static permittivity of 4.8 to 5.8 by axis.", "Only the nearest neighbours are listed, so longer bonds may be left out.", "The remaining notes are on the crystal's structure and ground state.", "The gap in r²SCAN+rVV10 is typically 20 to 30% too narrow, by our tests."], "caution": "Some of these results are doubtful; see the notes after them.", "structure": {"cell": {"a": 5.678, "c": 8.967}, "sites": [["Al", "2a", 0, 0, 0.25], ["P", "2b", 0.5, 0, 0.25], ["S", "8n", 0.2042, 0.2764, 0.6235]], "relaxed_in": "r²SCAN+rVV10", "starting_structure": "a calculated one from the Materials Project"}, "values": {"stable_charges": null, "transition_levels": null, "formation_energy_with_fermi_level_at_valence_band_top_eV": null, "formation_energy_with_fermi_level_in_mid_gap_eV": null}, "ground_state": {"method": "r²SCAN+rVV10", "program": "our DFT code", "energy_above_hull_meV_per_atom": 0, "magnetic_order": "none"}, "notes_on_the_results": {"notes": ["The band edges are HSE06's, by our DFT code, 3.7 eV apart. Aligned by the mean electrostatic potential, HSE06's valence-band top lies 0.45 eV below r²SCAN+rVV10's, and its conduction-band bottom 0.34 eV above r²SCAN+rVV10's, whose gap is 2.94 eV with the supercell's settings. Unless it is said below, a deep level stays put while those edges move, so its depth changes by that edge's shift.", "The defect's levels aren't settled, since at a charge of −3 the whole cell rearranged. Started from the same rearrangement, the perfect supercell gains nothing that matters in PBEsol, so the rearrangement is the defect's own, and reaches too far for this cell.", "The study goes on without counting those runs of the defect, so none of the numbers below is settled. As the Fermi level rises through the gap, the defect's charge goes from +1 to 0, then −1, then −2. (+1/0) isn't settled: it comes out 0.60 eV above the valence-band top and 3.12 eV below the conduction-band bottom, but would move towards the trapped hole's level by as much as that one is too deep. The crossing (+1/−1) doesn't depend on that, and lies 1.18 eV above the valence-band top. (0/−1) lies 1.75 eV above the valence-band top and 1.98 eV below the conduction-band bottom: its hole traps itself on and around one S (one with 1 P neighbour). That comes from the closed shell's own orbital, counted from the band edge, which avoids the self-interaction that spreads such a carrier. This level moves with that edge, so HSE06's shift is no part of its depth. (−1/−2) lies 3.59 eV above the valence-band top and 0.13 eV below the conduction-band bottom.", "At a charge of −2, with one unpaired electron and 75% of the atoms' spin on two S, one S atom nearby moves 2.9 Å, into the empty site, and then has 1 S at 2.03 Å and 1 Al at 2.44 Å. At a charge of −1, one S atom nearby moves 1.9 Å, and then has 2 S at 1.99 to 2.14 Å. At a charge of +1, one S atom nearby moves 2.1 Å, into the empty site, and then has 2 S at 2.05 to 2.10 Å, while one other S atom moves 2.0 Å, and 4 atoms have between them formed 3 S–S bonds of 2.05 to 2.10 Å. At a charge of 0 the defect has the trapped hole. 42% of its orbital is on one S, with 37% in all on two more S nearby. The first S's bond to P, of 2.13 Å, lengthens by 0.14 Å.", "Formation energy, not settled: 1.61 eV with the Fermi level in mid-gap (1.12 eV at the valence-band top and −0.38 eV at the conduction-band bottom), under the conditions of growth that favour the defect most, with a chemical potential, counted from the element at 0 K, of −3.34 eV for Al, in equilibrium with elemental S and solid P₂S₇ from the Materials Project. Under the conditions that favour it least, it costs 0.55 eV more. Where the energy is below zero, the defect would form until it had moved the Fermi level.", "At a charge of 0 the defect can capture an electron from the conduction-band bottom, which frees 1.98 eV. Its luminescence isn't settled, since its levels aren't, so these numbers are only for information. The atoms then move, by 2.8 amu^½ Å in mass-weighted distance, and give 0.32 eV to phonons, so the emission peaks at 1.66 eV. Of that relaxation, 0.10 eV is the correction for the cell's size, mostly for the ions' polarisation beyond it. The motion and its forces are only those within the cell. By the forces that set off that motion, the phonons' mean energy is 46 meV, and so the Huang–Rhys factor is 7.1. That makes the band 0.29 eV wide at half its height in the cold, and 0.34 eV at 300 K. The two states' parabolas cross 2.1 eV up, which is the classical barrier to capture without light. Any error in HSE06's gap passes into these energies.", "At a charge of −2 and −3 at least one starting structure didn't settle, or rearranged the whole cell, and is left out. At a charge of −1 or above, the vacancy's holes can bond the anions around it in many ways. So further starting structures brought those anions together, or moved one towards the empty site. The most promising new structures, if any, were also relaxed in r²SCAN+rVV10, and count where it finds them clearly lower. A still lower one isn't ruled out. That near the conduction-band bottom, and at so high a charge, (−1/−2) may not lie in the gap at all, given the error of the correction for the cell's size.", "These further numbers aren't settled. Another state at a charge of −3 isn't counted, since the whole cell rearranged. If it is counted, then by r²SCAN+rVV10's own states, at +1, 0, −1, −2 and −3, without the trapped one, (−1/−3) lies 1.04 eV below the conduction-band bottom."]}, "run_times": {"this_property": ["Our DFT code, r²SCAN single point, 2 runs (12 atoms): 7 s (36 k-points) and 13 s (150 k-points) on 4 vCPUs (AMD EPYC).", "Our DFT code, r²SCAN single point with band energies, 4 runs (12 atoms): from 8 s (64 k-points, bands at 4 k-points) to 15 s (36 k-points, bands at 44 k-points) on 4 vCPUs (AMD EPYC), summing to 43 s.", "Our DFT code, HSE06 single point with band energies (12 atoms, 32 k-points, bands at 2 k-points): 41 s on 16 vCPUs (AMD EPYC).", "Our DFT code, r²SCAN DFPT Γ-point phonons, permittivity and Born charges with their ground state (12 atoms, 36 k-points, further k-points of its own for the field's response): 16 s on 16 vCPUs (AMD EPYC).", "pydefect, finite-size charge corrections, 42 runs: 2 to 4 s each on 4 vCPUs, summing to 1.9 min.", "Its runs, timed or not, include those on the perfect crystal, and any on an element, but not those behind its hull of competing phases."]}}